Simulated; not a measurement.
{"formula": "Zn2GeSiP4", "space_group": "I-4", "property": "point defect", "of": {"defect": "O on P's site"}, "method": {"name": "HSE06 supercell at one k-point, with the atoms held where r²SCAN left them after a search in PBEsol, and corrected for its size", "program": "VASP 6.6.1, with our DFT code for the band gap and the permittivities, and pydefect 0.10.1 for the correction"}, "notes": ["Charges from +1 to −1 were calculated, in a supercell of 48 atoms whose images lie 10.1 Å apart. There, at one mean-value k-point, away from Γ, VASP relaxed eleven defect structures with PBEsol, and then, with r²SCAN, the best at each charge that the defect held. A relaxation stops, often at its first step in the second functional, once it is predicted to gain under 4 meV more in the first or 8 meV in the second, and that gain is counted. One that runs out of steps may have up to 50 meV left. The size correction (after Kumagai and Oba) uses a static permittivity of 11.7 to 11.9 by axis.", "Only the nearest neighbours are listed, so longer bonds may be left out.", "The remaining notes are on the crystal's structure and ground state.", "The gap in r²SCAN is typically 20 to 30% too narrow, by our tests."], "caution": "Some of these results are doubtful; see the notes after them.", "values": {"host_band_gap_eV": 1.89, "stable_charges": [1, 0, -1], "transition_levels": [{"charges": "+1/0", "above_valence_band_eV": 0.98, "below_conduction_band_eV": 0.91}, {"charges": "0/-1", "above_valence_band_eV": 0.99, "below_conduction_band_eV": 0.9}]}, "structure": {"cell": {"a": 5.413, "c": 10.595}, "sites": [["Zn", "2a", 0, 0, 0], ["Zn", "2c", 0, 0.5, 0.25], ["Ge", "2b", 0, 0, 0.5], ["Si", "2d", 0, 0.5, 0.75], ["P", "8g", 0.2395, 0.2563, 0.6277]], "relaxed_in": "r²SCAN", "starting_structure": "a calculated one from the Open Quantum Materials Database"}, "ground_state": {"method": "r²SCAN", "program": "our DFT code", "energy_above_hull_meV_per_atom": 0, "magnetic_order": "none"}, "notes_on_the_results": {"notes": ["VASP then ran HSE06 on three of the defect's structures and on the perfect cell, with the atoms held. Those are the states that were stable in r²SCAN or might become so, and the hybrid hasn't tested any other charge. The valence-band top is the perfect cell's highest level, moved by r²SCAN's step from its k-point to the true top, and the gap of 1.9 eV is HSE06's by our DFT code.", "As the Fermi level rises through the gap, the defect's charge goes from +1 to 0, then −1. (+1/0) lies 0.98 eV above the valence-band top and 0.91 eV below the conduction-band bottom. (0/−1) lies 0.99 eV above the valence-band top and 0.90 eV below the conduction-band bottom.", "Counting from the valence-band top, the study from r²SCAN's energies, in the same gap, has (+1/0) at 0.88 eV; (0/−1) at 0.99 eV.", "At a charge of +1, it has 1 Si at 1.69 Å and 1 Ge at 1.94 Å, where P had 1 Si at 2.26 Å, 1 Ge at 2.33 Å and 2 Zn at 2.36 Å (of which 2 Zn are now 2.89 to 3.25 Å away), and lies 0.6 Å off the site. At a charge of 0, with one unpaired electron and 50% of the atoms' spin on one Ge, it has 1 Si at 1.67 Å and 2 Zn at 2.15 to 2.20 Å, where P had 1 Si at 2.26 Å, 1 Ge at 2.33 Å and 2 Zn at 2.36 Å (of which 1 Ge is now 2.89 Å away), and lies 0.5 Å off the site. At a charge of −1, it has 1 Si at 1.65 Å and 2 Zn at 2.11 to 2.14 Å, where P had 1 Si at 2.26 Å, 1 Ge at 2.33 Å and 2 Zn at 2.36 Å (of which 1 Ge is now 2.90 Å away), and lies 0.8 Å off the site.", "The charge 0 is stable by only 0.01 eV, which is within this method's error, so it may not be stable at all."], "on_the_method": {"known_error": "Twenty donors' levels were 0.13 eV from measured ones on average, but the eight deeper than 0.1 eV were 0.3 off and the worst 1.2."}}, "run_times": {"this_property": ["Our DFT code, r²SCAN single point (8 atoms, 75 k-points): 7 s on 4 vCPUs (AMD EPYC).", "Our DFT code, HSE06 single point with band energies, 2 runs (8 atoms, 5×5×5 k-mesh): 62 s (bands at 1 k-point) and 91 s (bands at 3 k-points) on 16 vCPUs (AMD EPYC).", "Our DFT code, r²SCAN single point with band energies (8 atoms, 128 k-points, bands at 4 k-points): 10 s on 4 vCPUs (AMD EPYC).", "Our DFT code, r²SCAN DFPT Γ-point phonons, permittivity and Born charges with their ground state (8 atoms, 5×5×5 k-mesh, further k-points of its own for the field's response): 27 s on 16 vCPUs (AMD EPYC).", "pydefect, finite-size charge corrections, 12 runs: 2 to 3 s each on 4 vCPUs, summing to 30 s.", "Its runs, timed or not, include those on the perfect crystal, and the semilocal search for the defect's structures."]}}